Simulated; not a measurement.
{"formula": "Rb2TeCl2F4", "space_group": "I4/mmm", "property": "refractive index and optical absorption", "method": {"name": "r²SCAN+rVV10 by independent particles, moved to HSE06's gap, without excitons, local fields, phonons or spin–orbit coupling", "program": "dft", "known_error": "In our tests on 54 crystals with direct gaps over 1.2 eV, it missed the refractive index measured below the gap by 3% on average, while Abbe numbers were about a quarter too high, and absorption near the edge was often only half the measured."}, "notes": ["If p, d or f levels of Te form a band edge, spin–orbit coupling mixes them, which can shrink the spread between polarisations.", "The onsets share the error of HSE06's gap. In our tests on 150 semiconductors to which it gave 1 to 4 eV, HSE06 missed the measured gap by 0.3 eV on average, and was up to about 1 eV too narrow in ionic ones.", "Coordinates of k are in the reciprocal axes of the conventional cell.", "The remaining notes are on the crystal's structure and ground state.", "The gap of a halide in r²SCAN+rVV10 is typically 25 to 35% too narrow, by our tests.", "With spin–orbit coupling a gap in r²SCAN+rVV10 is usually too narrow, so it needn't be nearer the real one than the gap without."], "caution": "Some of these results are doubtful; see the notes after them.", "values": {"refractive_index_at_long_wavelengths": 1.67, "electronic_permittivity": 2.79, "refractive_index_at_589_nm": 1.73, "refractive_index_at_589_nm_by_polarisation": {"across c": 1.58, "along c": 1.99}, "birefringence_at_long_wavelengths": 0.31, "birefringence_at_589_nm": 0.404, "abbe_number": 14, "onset_of_direct_absorption_at_1_per_μm_eV": 3.93, "onset_above_band_gap_eV": 0.0, "onset_of_direct_absorption_at_10_per_μm_eV": 3.96, "direct_absorption_at_589_nm_per_μm": 0, "efficiency_of_an_ideal_solar_cell_0.5_μm_thick_by_direct_absorption_percent": 0.1}, "structure": {"cell": {"a": 7.095, "c": 9.332}, "sites": [["Rb", "4d", 0, 0.5, 0.25], ["Te", "2a", 0, 0, 0], ["Cl", "4e", 0, 0, 0.2793], ["F", "8i", 0.2897, 0, 0]], "relaxed_in": "r²SCAN+rVV10", "starting_structure": "a calculated one, made by putting other elements into a structure from the Materials Project or the Crystallography Open Database and relaxing it with the learned potential PET-OMat"}, "ground_state": {"method": "r²SCAN+rVV10", "program": "dft", "energy_above_hull_meV_per_atom": 88, "magnetic_order": "none"}, "notes_on_the_results": {"notes": ["Every transition is moved up by 0.69 eV, which makes the least direct gap 3.93 eV, as in HSE06. That is also its band gap.", "The transition across r²SCAN+rVV10's least direct gap, at the zone-boundary point k = (0.5, 0.5, 0.5), is allowed: its Kane energy 2|p|²/m is 2.33 eV, as a mean over polarisations (0.00 across c and 7.0 along c).", "Some polarisation reaches 1 per μm at 3.93 eV, and each has done so by 5.31 eV. But they don't all reach it at once until 7.25 eV. By axis, it is first reached at 5.31 eV across c and 3.93 eV along c.", "Up to 11 eV, the mean ε₂, smoothed by 0.1 eV, has 5 peaks, of which the lowest in energy and the most prominent are 4.7 at 4.2 eV, 2.1 at 5.6 eV, 3.5 at 7.4 eV and 2.9 at 8.5 eV.", "Spin–orbit coupling, which is left out, narrows the least direct gap by 0.12 eV, and may move the onsets by as much."]}, "run_times": {"this_property": ["HSE06 single point with band energies (9 atoms, 3×3×3 k-mesh, bands at 4 k-points): 11 s on 16 vCPUs (Intel Xeon).", "r²SCAN+rVV10 single point with independent-particle optics (9 atoms, 75 k-points, 81 bands, k·p interpolation between the k-points): 39 s on 4 vCPUs (Intel Xeon).", "r²SCAN+rVV10 single point with independent-particle optics (9 atoms, 75 k-points, 1 k-point for the optics, 19 empty bands): 17 s on 4 vCPUs (Intel Xeon).", "Together these used 6.7 vCPU-minutes."]}}